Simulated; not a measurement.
{"formula": "Ca2Rh5Si4", "space_group": "Fmmm", "property": "relaxed structure and formation energy", "method": {"name": "r²SCAN", "program": "dft", "known_error": "On alloys and other crystals with few anions or none in our tests, it missed measured formation enthalpies by 0.05 eV per atom and volumes by 1.5% on average. Its competing phases and elements may have used any of our builds. Put on one zero, their energies agreed within 0.13 meV per atom in nine of ten, but about one magnetic run in fifty ended in another state."}, "notes": ["A learned potential took the relaxation's first steps, and DFT finished it. No distortion of lower symmetry was looked for, except any that an order of spins or orbitals brings, so the crystal may be unstable against one.", "The hull is built from a list of measured and predicted phases of these elements, in the same method. Most of those were relaxed by a learned potential and then loosely by DFT, which in a few left the potential's cell as it was.", "In our tests the cohesive energies of 22 transition metals missed by 0.4 eV per atom on average, and a compound carries its elements' errors in proportion.", "The states at the Fermi level are averaged over about 0.1 eV.", "A label such as Rh1 counts that element's sites, in the structure's order.", "The formation energy is relative to fcc Ca, fcc Rh and diamond Si.", "Our list of phases has no other structure of this formula, so none was compared."], "structure": {"cell": {"a": 5.647, "b": 9.778, "c": 13.563}, "sites": [["Ca", "8i", 0, 0, 0.3716], ["Rh", "4a", 0, 0, 0], ["Rh", "8e", 0.25, 0.25, 0], ["Rh", "8f", 0.25, 0.25, 0.25], ["Si", "16m", 0, 0.1574, 0.1301]], "relaxed_in": "r²SCAN", "before_relaxation": {"source": "a calculated one from the Alexandria database", "space_group": "Fmmm", "cell": {"a": 5.684, "b": 9.782, "c": 13.733}, "sites": [["Ca", "8i", 0, 0, 0.3721], ["Rh", "4a", 0, 0, 0], ["Rh", "8e", 0.25, 0.25, 0], ["Rh", "8f", 0.25, 0.25, 0.25], ["Si", "16m", 0, 0.1568, 0.1303]]}}, "values": {"formation_energy_eV_per_atom": -0.937, "energy_above_hull_meV_per_atom": 80, "cohesive_energy_eV_per_atom": 5.49, "band_gap_eV": 0.0, "states_at_fermi_level_per_eV_per_atom": 0.44, "unenhanced_sommerfeld_coefficient_mJ_per_K2_per_mol_of_atoms": 1.05, "density_g_per_cm3": 6.27, "volume_Å3_per_atom": 17.02, "magnetic_order": "none", "dimensions_of_bonding": 3, "is_polar": false, "nearest_neighbours_Å": {"Rh–Si": 2.34, "Ca–Si": 3.22}, "neighbours": {"Ca": "8 Si (4 at 3.22, 2 at 3.35 and 2 at 3.62 Å), 10 Rh (4 at 3.27 and 6 at 3.32 Å) and 1 Ca at 3.48 Å", "Rh1": "4 Si at 2.34 Å, 4 Rh at 2.82 Å and 4 Ca at 3.32 Å", "Rh2": "4 Si at 2.43 Å, 4 Rh at 2.82 Å and 4 Ca at 3.32 Å", "Rh3": "4 Si at 2.34 Å, 2 Rh at 2.82 Å and 4 Ca at 3.27 Å", "Si": "5 Rh (3 at 2.34 and 2 at 2.43 Å), 4 Si (1 at 3.08, 2 at 3.35 and 1 at 3.53 Å) and 4 Ca (2 at 3.22, 1 at 3.35 and 1 at 3.62 Å)"}, "lowest_mixture_of_other_formulas": [{"formula": "CaRh3Si2", "space_group": "Imma", "share_of_atoms": 0.545, "formation_energy_eV_per_atom": -0.993, "structure_is_from": "our own calculations"}, {"formula": "CaRh2Si2", "space_group": "I4/mmm", "share_of_atoms": 0.455, "formation_energy_eV_per_atom": -1.046, "structure_is_from": "the Materials Project"}], "energy_above_that_mixture_meV_per_atom": 80}, "notes_on_the_results": {"notes": ["No lower state came from starting with parallel spins."]}, "run_times": {"relaxation_and_ground_state": ["The learned potential PET-MAD, first guess at the structure, which DFT may not use (11 atoms): 10 s on 4 vCPUs (Intel Xeon).", "r²SCAN single point, 5 runs (11 atoms): from 9 s (4×4×4 k-mesh, spin-polarised) to 20 s (192 k-points, spin-polarised, light settings) on 4 vCPUs (AMD EPYC), summing to 74 s.", "r²SCAN relaxation (11 atoms, 240 k-points, 6 steps): 9 s on 16 vCPUs (AMD EPYC).", "r²SCAN single point with band energies (11 atoms, 245 k-points, bands at 213 k-points): 14 s on 16 vCPUs (AMD EPYC).", "Together these used 12 vCPU-minutes."]}}